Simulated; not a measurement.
{"formula": "C8H14N2O5", "space_group": "Cc", "property": "Bader charges", "method": {"name": "r²SCAN+rVV10, with Bader's analysis of the density", "program": "our DFT code", "known_error": "In our tests on over 100 crystals, our DFT code's and VASP's mean charges of an element differed by 0.01 e in the median, and by about 0.3 e at most, in perchlorates, where our DFT code's match a calculation with all the electrons."}, "notes": ["Sites are numbered by element in the order of the structure's list, and are given only where an element's atoms differ by 0.05 e or more.", "A Bader charge is not an oxidation state: in a salt it's usually smaller, and in an alloy it also counts how the atoms share the space.", "Our own script averages the atoms' charges, and gives any maximum of the density on a bond between two like atoms of a non-metal or metalloid to those atoms.", "The remaining notes are on the crystal's structure and ground state.", "In a crystal of molecules, the gap in r²SCAN+rVV10 was typically 35 to 45% narrower than by G₀W₀ in our tests."], "values": {"mean_charges_e": {"C": 0.75, "H": 0.2, "O": -1.25, "N": -1.29}, "charges_of_unlike_sites_e": {"C1": 0.01, "C2": 0.37, "C3": 1.66, "C4": 1.97, "C5": 1.64, "C6": -0.01, "C7": 0.34, "C8": 0.05, "H1": 0.06, "H2": 0.05, "H3": 0.05, "H4": 0.65, "H5": 0.06, "H6": 0.04, "H7": 0.51, "H8": 0.03, "H9": 0.08, "H10": 0.07, "H11": 0.65, "H12": 0.05, "H13": 0.51, "H14": 0.01, "O1": -1.29, "O2": -1.23, "O3": -1.23, "O4": -1.26, "O5": -1.26}, "mean_basin_volumes_Å3": {"C": 6.9, "H": 5.1, "O": 17.1, "N": 14.0}}, "structure": {"cell": {"a": 5.2, "b": 18.807, "c": 9.926, "beta": 95.4}, "sites": [["C", "4a", 0, 0.0523, 0], ["C", "4a", 0.0424, 0.253, 0.7193], ["C", "4a", 0.1949, 0.0887, 0.9215], ["C", "4a", 0.2131, 0.3296, 0.2068], ["C", "4a", 0.2469, 0.4094, 0.8455], ["C", "4a", 0.2575, 0.443, 0.7091], ["C", "4a", 0.4032, 0.2437, 0.3496], ["C", "4a", 0.4778, 0.4129, 0.6364], ["H", "4a", 0.0379, 0.2539, 0.9404], ["H", "4a", 0.0587, 0.305, 0.6731], ["H", "4a", 0.059, -0.0036, 0.0117], ["H", "4a", 0.0616, 0.4079, 1.0034], ["H", "4a", 0.0704, 0.4347, 0.6509], ["H", "4a", 0.158, 0.0808, 0.2011], ["H", "4a", 0.1022, 0.3203, 0.3978], ["H", "4a", 0.2349, 0.2293, 0.7381], ["H", "4a", 0.2765, 0.5005, 0.7231], ["H", "4a", 0.2834, 0.196, 0.3519], ["H", "4a", 0.3357, 0.091, 0.7495], ["H", "4a", 0.3147, 0.448, 0.438], ["H", "4a", 0.4143, 0.3139, 0.0433], ["H", "4a", 0.4516, 0.3555, 0.6221], ["O", "4a", 0.0596, 0.3778, 0.161], ["O", "4a", 0.0524, 0.4314, 0.9121], ["O", "4a", 0.1917, 0.0676, 0.7943], ["O", "4a", 0.345, 0.1337, 0.972], ["O", "4a", 0.4052, 0.3654, 0.8912], ["N", "4a", 0.2417, 0.3074, 0.3364], ["N", "4a", 0.3708, 0.2926, 0.1328]], "relaxed_in": "r²SCAN+rVV10", "starting_structure": "a measured one from the Crystallography Open Database"}, "ground_state": {"method": "r²SCAN+rVV10", "program": "our DFT code", "energy_above_hull_meV_per_atom": 119, "magnetic_order": "none"}, "notes_on_the_results": {"notes": ["The remaining notes are on the crystal's structure and ground state.", "Its volume ends 6% smaller than in the measured structure from which it began. The calculation leaves out thermal and zero-point expansion."]}, "run_times": {"this_property": ["Our DFT code, r²SCAN+rVV10 single point with Bader charges (58 atoms, 80 k-points): 36 s on 16 vCPUs (AMD EPYC)."]}}